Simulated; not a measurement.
{"formula": "BiPt2Te2", "space_group": "P6_3/mmc", "property": "electric field gradients and quadrupole couplings", "method": {"name": "r²SCAN+rVV10", "program": "dft", "known_error": "These runs use's own PAW data, which differ from the ground state's."}, "notes": ["Spin–orbit coupling is left out, which can move the gradients at and beside Bi, Pt and Te. In our tests it moved some heavy elements' by next to nothing, and Bi's in Bi₂Se₃ by over half.", "We haven't compared a gradient at Pt with measurement, so the known error doesn't cover it."], "caution": "Some of these results are doubtful; see the notes after them.", "values": {"sites": {"Bi": {"Vzz_1e21_V_per_m2": 29.3, "asymmetry": 0.0, "Vzz_axis": "along c", "isotope": "209Bi", "quadrupole_coupling_size_MHz": 299, "highest_NQR_line_MHz": 49.8}, "Pt": {"Vzz_1e21_V_per_m2": 7.26, "asymmetry": 0.0}, "Te": {"Vzz_1e21_V_per_m2": -6.15, "asymmetry": 0.0}}}, "structure": {"cell": {"a": 4.179, "c": 15.913}, "sites": [["Bi", "2c", "1/3", "2/3", 0.25], ["Pt", "4e", 0, 0, 0.1564], ["Te", "4f", "1/3", "2/3", 0.581]], "relaxed_in": "r²SCAN+rVV10", "starting_structure": "a calculated one from the Alexandria database"}, "ground_state": {"method": "r²SCAN+rVV10", "program": "dft", "energy_above_hull_meV_per_atom": 53, "magnetic_order": "none"}, "notes_on_the_results": {"notes": ["The gradients are for atoms at rest. Vzz is the tensor's principal value of largest size. A coupling is the size of eQVzz/h, for the isotope's tabulated quadrupole moment Q (Stone, IAEA, INDC(NDS)-0833, 2021, and for Bi arXiv:2503.19488).", "By Löwdin's projections in the DFT code, Bi's p orbital along the axis of Vzz holds 0.97 electrons, and the two across it 1.08 each on average. These counts move charge from anions to cations, so they compare only between sites with like neighbours, and to about 0.03 electron. In our tests an imbalance of under 0.2 electron followed the gradient poorly.", "The gradient at Pt is what is left of large parts that cancel.", "At Pt and Te, a coarser mesh of k-points may change the gradient by up to a quarter, or by 0.04 × 10²¹ V/m² where it is small."]}, "run_times": {"this_property": ["r²SCAN+rVV10 single point with electric field gradients (10 atoms, 2,400 k-points): 1.9 min on 4 vCPUs (Intel Xeon).", "r²SCAN+rVV10 single point with electric field gradients on a coarser k-mesh as a check (10 atoms, 900 k-points): 75 s on 4 vCPUs (Intel Xeon).", "r²SCAN+rVV10 single point (10 atoms, 576 k-points): 39 s on 4 vCPUs (AMD EPYC).", "Together these used 15 vCPU-minutes."]}}